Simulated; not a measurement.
{"material": "amorphous SiO₂/largely crystalline HfO₂ with an oxide layer of Cs, at 3.6×10¹⁴ cations/cm²", "family": "thinner and thicker dipole layers between amorphous silica and largely crystalline hafnia", "design": {"dopant": "Cs", "codopant": null, "share": 50, "cations": 4}, "added_cations_1e14_per_cm2": {"Cs": 3.63}, "method": "Learned potentials made this structure. NEP89 quenched the two films, and PET-MAD relaxed them, and then, with every mass set to 25 u, melted the middle of the stack at 5000 K, held it at 3200 K for 4.5 ps, cooled it to 1400 K in 9 ps and then to 100 K, and relaxed it. r²SCAN at 500 eV (PAW, Γ point, dipole correction) then relaxed it for up to 12 steps, towards 0.12 eV/Å. Atoms tagged 0 stayed where the potentials put them, and those tagged 2 moved as one body. The undoped stacks' and crystalline oxides' values were calculated beforehand in the DFT code, with the same PAW files. A threshold shift is the vacuum step of a blank, which is the same stack with a layer of HfO₂, less this stack's. The blank's layer has as many cations as this one. What HSE06 adds to the blank is taken from a blank with eight. No cell was tested for whether bonds still join the silica to the hafnia.", "check_against_measurements": "At this dose the method failed its check. With La, Al and Y, mean shifts from the blank were 0.165 V off, where predicting no shift gives 0.166, though the three came out in the measured order. From the stack with no layer, which wasn't the check's zero, they were 0.05 V off. The measured values were interpolated or scaled from other doses, and the other elements and quantities are unchecked at this one. No measured shift was compared for Cs.", "limits": "There is no silicon channel, gate metal or fixed charge, and the layer was put at the interface by hand. The potentials have no explicit long-range electrostatics. PET-MAD's energies favour large dipoles more than r²SCAN's do, so it probably exaggerates differences between layers. The slab's free faces can set its gap. The melt's height is fixed by an assumed volume for each oxide, which the added thickness mostly repeats.", "note": "This is one small glass. Its step scatters from glass to glass by 0.6 to 1.2 V, depending on the layer, so only the mean of many is a prediction. A state's shares are as the DFT code divides it among the atoms, and another division would give other shares.", "zero_of_the_shifts": "The blank only adds HfO₂ to HfO₂, which should shift nothing, yet its vacuum step lies 0.21 ± 0.05 V from that of the stack with no layer, for an unknown cause. So the zero of these shifts is unsure by about that much, and those from the blank were mostly more negative than the measured ones.", "threshold_shift_of_all_cells_V": {"mean": -1.535, "standard_error": 0.116, "cells": 126, "mean_from_the_stack_with_no_layer": -1.317}, "r2SCAN": {"vacuum_step_hafnia_less_silica_eV": 0.748, "slab_gap_eV": 3.391, "highest_filled_state_shares": {"Si": 0.0, "O": 0.95, "Hf": 0.04, "Cs": 0.01}, "lowest_empty_state_shares": {"Si": 0.27, "O": 0.7, "Hf": 0.0, "Cs": 0.03}, "threshold_shift_V": -1.98, "largest_force_left_eV_per_angstrom": 0.02, "dopants": {"Cs": {"effective_coordination_number": 6.55, "oxygen_bond_angstrom": 3.115, "share_of_its_oxygens_on_Si": 0.54, "share_of_its_oxygens_on_Hf": 0.54}}, "Si_O_Si_bridges": 46, "oxygens_on_one_Si": 4, "O_O_bonds": 0}, "structure_from_the_learned_potentials": {"cell_angstrom": [10.5, 10.5, 29.0], "elements": "Si Si O O Si O Si O Si Si O O O O O O Si O O Si O O Si O O O O O Si O O O O Si O O Si Si O O Si O Si Si O O Si Si O O O O O O Si O O O O O O O Si O O Si O Si Si O O Si O O O Hf Hf O Hf Hf O Hf Hf O O O O O O Hf O O O O O O O O O Hf Hf O O O Hf Hf O O O Hf O O O O Hf O Hf O O Hf Hf O Hf Hf Hf Hf O O O O O Hf O Hf O O O O O Hf O O O Hf O Cs Cs Cs O Cs", "tags": "101011110001111000100001101100000001100111100011101010011100011000010001112212221112122122111221222121121112122221211122121121211122221121211122111111", "positions_angstrom": [[3.83, 7.238, 13.383], [3.743, 7.962, 6.455], [6.864, 6.421, 13.765], [6.683, 7.696, 8.35], [8.841, 8.183, 12.058], [1.194, 7.713, 9.852], [5.907, 9.42, 12.225], [2.7, 5.615, 9.505], [7.82, 4.75, 7.508], [2.595, 2.684, 7.784], [5.491, 1.182, 6.621], [2.748, 1.359, 12.904], [6.528, 4.551, 12.086], [7.491, 9.034, 12.564], [5.977, 9.824, 10.645], [7.615, 5.301, 9.026], [2.109, 6.927, 8.764], [10.08, 1.79, 8.62], [6.179, 6.696, 10.823], [6.416, 6.373, 9.234], [4.412, 10.348, 8.583], [3.906, 3.559, 8.103], [4.159, 0.345, 7.047], [4.853, 8.276, 12.602], [5.377, 0.318, 12.978], [9.396, 4.462, 7.344], [4.752, 2.935, 12.922], [4.312, 1.291, 10.835], [6.806, 7.455, 6.738], [1.114, 6.364, 7.632], [6.284, 1.548, 9.118], [2.072, 2.208, 9.22], [2.573, 7.153, 5.602], [4.028, 4.717, 9.224], [5.128, 5.672, 8.571], [4.107, 5.687, 12.784], [0.001, 8.797, 9.578], [6.64, 1.864, 7.552], [7.368, 5.939, 6.482], [5.119, 5.047, 15.598], [1.144, 1.104, 12.801], [3.95, 7.435, 14.951], [1.029, 8.47, 13.618], [9.496, 8.738, 6.81], [3.752, 9.564, 6.155], [1.523, 3.654, 7.111], [4.277, 1.457, 12.451], [0.79, 1.272, 9.626], [4.371, 4.122, 10.673], [0.493, 5.216, 5.415], [8.481, 6.635, 11.699], [6.892, 3.44, 7.275], [0.234, 2.049, 13.708], [9.544, 8.254, 8.371], [1.056, 6.641, 6.04], [9.469, 9.0, 10.803], [0.836, 10.173, 9.331], [0.608, 1.433, 11.236], [3.296, 7.754, 8.019], [2.926, 1.389, 6.894], [8.011, 1.134, 7.155], [1.037, 10.035, 13.169], [4.898, 4.382, 12.189], [10.473, 7.84, 5.858], [5.292, 7.533, 6.122], [9.605, 1.288, 7.126], [10.063, 10.273, 6.745], [5.245, 0.49, 9.792], [0.107, 3.94, 6.407], [7.954, 8.522, 6.268], [10.096, 2.412, 6.018], [6.999, 6.125, 12.208], [3.654, 10.22, 18.975], [10.366, 4.532, 17.377], [2.018, 4.075, 21.768], [8.737, 0.574, 23.15], [7.72, 2.43, 17.322], [4.736, 7.579, 21.575], [3.49, 0.576, 23.16], [6.151, 2.325, 22.049], [8.106, 3.702, 15.584], [10.186, 7.583, 19.38], [10.278, 3.119, 15.469], [9.988, 4.078, 21.564], [0.708, 5.84, 19.971], [9.987, 0.577, 21.568], [4.786, 2.329, 23.526], [5.999, 9.095, 19.871], [4.736, 0.58, 21.572], [0.904, 5.826, 22.05], [8.55, 8.641, 18.843], [1.548, 2.676, 16.345], [0.983, 3.109, 19.387], [9.985, 7.577, 21.565], [2.017, 7.578, 21.77], [9.264, 1.591, 16.414], [10.035, 2.328, 23.524], [7.595, 9.327, 23.574], [7.594, 5.822, 23.579], [0.182, 6.378, 16.046], [6.151, 9.326, 22.052], [6.397, 0.914, 17.597], [0.962, 8.102, 15.148], [2.344, 2.326, 23.585], [7.064, 7.362, 18.966], [5.444, 0.417, 19.251], [5.994, 5.908, 19.986], [2.345, 9.326, 23.584], [1.271, 8.941, 19.928], [3.489, 7.576, 23.162], [7.266, 0.576, 21.758], [4.736, 4.083, 21.574], [2.016, 0.576, 21.772], [0.46, 7.499, 17.654], [0.904, 2.326, 22.053], [5.782, 2.308, 19.92], [7.069, 5.452, 15.786], [6.627, 4.181, 17.671], [10.036, 9.322, 23.524], [8.74, 7.572, 23.151], [9.794, 4.285, 19.42], [7.593, 2.323, 23.573], [3.271, 8.464, 19.826], [4.04, 6.293, 16.622], [0.903, 9.325, 22.053], [1.856, 3.946, 17.768], [7.267, 4.076, 21.759], [10.043, 8.006, 13.09], [8.552, 2.808, 19.035], [6.207, 6.919, 17.215], [7.263, 7.574, 21.766], [3.489, 4.076, 23.161], [10.035, 5.823, 23.521], [8.739, 4.073, 23.149], [2.294, 7.666, 12.899], [3.8, 4.398, 18.235], [4.786, 5.827, 23.536], [3.634, 7.346, 18.393], [2.343, 5.826, 23.581], [5.43, 4.169, 19.24], [8.71, 6.588, 16.013], [8.642, 6.066, 19.299], [4.788, 9.328, 23.53], [6.149, 5.824, 22.057], [2.165, 5.602, 16.531], [8.071, 2.041, 12.153], [0.879, 5.013, 11.948], [1.052, 10.469, 17.38], [0.115, 4.88, 14.633], [7.909, 9.356, 15.818]]}, "structure_after_r2SCAN": {"cell_angstrom": [10.5, 10.5, 29.0], "elements": "Si Si O O Si O Si O Si Si O O O O O O Si O O Si O O Si O O O O O Si O O O O Si O O Si Si O O Si O Si Si O O Si Si O O O O O O Si O O O O O O O Si O O Si O Si Si O O Si O O O Hf Hf O Hf Hf O Hf Hf O O O O O O Hf O O O O O O O O O Hf Hf O O O Hf Hf O O O Hf O O O O Hf O Hf O O Hf Hf O Hf Hf Hf Hf O O O O O Hf O Hf O O O O O Hf O O O Hf O Cs Cs Cs O Cs", "tags": "101011110001111000100001101100000001100111100011101010011100011000010001112212221112122122111221222121121112122221211122121121211122221121211122111111", "positions_angstrom": [[3.918, 7.222, 13.295], [3.743, 7.962, 6.455], [7.118, 6.42, 13.678], [6.683, 7.696, 8.35], [8.894, 8.153, 11.984], [1.198, 7.724, 9.834], [5.995, 9.406, 12.189], [2.7, 5.612, 9.494], [7.82, 4.75, 7.508], [2.595, 2.684, 7.784], [5.491, 1.182, 6.621], [2.835, 1.264, 12.904], [6.605, 4.526, 12.02], [7.574, 9.018, 12.527], [6.034, 9.801, 10.605], [7.615, 5.301, 9.026], [2.109, 6.927, 8.764], [10.08, 1.79, 8.62], [6.185, 6.682, 10.81], [6.416, 6.373, 9.234], [4.412, 10.348, 8.583], [3.906, 3.559, 8.103], [4.159, 0.345, 7.047], [4.943, 8.26, 12.529], [5.463, 0.298, 12.946], [9.396, 4.462, 7.344], [4.819, 2.91, 12.885], [4.335, 1.258, 10.823], [6.806, 7.455, 6.738], [1.114, 6.364, 7.632], [6.284, 1.548, 9.118], [2.072, 2.208, 9.22], [2.573, 7.153, 5.602], [4.028, 4.717, 9.224], [5.128, 5.672, 8.571], [4.219, 5.671, 12.747], [0.018, 8.819, 9.564], [6.64, 1.864, 7.552], [7.368, 5.939, 6.482], [5.443, 5.087, 15.475], [1.23, 1.052, 12.746], [4.056, 7.444, 14.854], [1.123, 8.408, 13.427], [9.496, 8.738, 6.81], [3.752, 9.564, 6.155], [1.523, 3.654, 7.111], [4.349, 1.423, 12.436], [0.794, 1.27, 9.621], [4.403, 4.105, 10.652], [0.493, 5.216, 5.415], [8.525, 6.638, 11.504], [6.892, 3.44, 7.275], [0.41, 1.988, 13.726], [9.544, 8.254, 8.371], [1.056, 6.641, 6.04], [9.495, 9.057, 10.773], [0.864, 10.181, 9.282], [0.651, 1.448, 11.22], [3.296, 7.754, 8.019], [2.926, 1.389, 6.894], [8.011, 1.134, 7.155], [1.062, 9.964, 12.953], [4.976, 4.359, 12.156], [10.473, 7.84, 5.858], [5.292, 7.533, 6.122], [9.605, 1.288, 7.126], [10.063, 10.273, 6.745], [5.277, 0.469, 9.79], [0.107, 3.94, 6.407], [7.954, 8.522, 6.268], [10.096, 2.412, 6.018], [7.092, 6.098, 12.131], [4.08, 10.318, 18.814], [10.746, 4.545, 17.252], [2.472, 4.21, 21.581], [9.192, 0.708, 22.963], [8.107, 2.492, 17.266], [5.19, 7.714, 21.387], [3.945, 0.711, 22.972], [6.606, 2.46, 21.862], [8.446, 3.704, 15.474], [10.621, 7.703, 19.206], [10.676, 3.153, 15.469], [10.443, 4.213, 21.376], [1.151, 5.945, 19.766], [10.442, 0.711, 21.38], [5.241, 2.464, 23.339], [6.444, 9.201, 19.676], [5.191, 0.714, 21.384], [1.359, 5.961, 21.862], [8.977, 8.73, 18.635], [1.969, 2.727, 16.27], [1.38, 3.182, 19.313], [10.44, 7.712, 21.377], [2.471, 7.712, 21.582], [9.65, 1.628, 16.375], [10.489, 2.463, 23.337], [8.049, 9.462, 23.386], [8.049, 5.956, 23.391], [0.526, 6.376, 15.942], [6.606, 9.461, 21.864], [6.794, 0.974, 17.435], [1.11, 8.126, 14.967], [2.799, 2.461, 23.398], [7.484, 7.469, 18.796], [5.853, 0.52, 19.111], [6.412, 6.034, 19.811], [2.8, 9.461, 23.397], [1.698, 9.058, 19.726], [3.944, 7.711, 22.974], [7.721, 0.71, 21.571], [5.191, 4.218, 21.387], [2.471, 0.711, 21.584], [0.853, 7.586, 17.466], [1.358, 2.46, 21.866], [6.213, 2.43, 19.727], [7.394, 5.465, 15.741], [7.02, 4.271, 17.554], [10.49, 9.457, 23.337], [9.195, 7.707, 22.963], [10.177, 4.396, 19.309], [8.048, 2.458, 23.386], [3.694, 8.565, 19.688], [4.366, 6.323, 16.516], [1.358, 9.46, 21.865], [2.255, 3.994, 17.705], [7.721, 4.211, 21.572], [10.147, 7.877, 12.936], [8.942, 2.913, 18.961], [6.56, 6.989, 17.076], [7.718, 7.708, 21.579], [3.944, 4.21, 22.973], [10.49, 5.958, 23.334], [9.194, 4.208, 22.962], [2.4, 7.618, 12.737], [4.196, 4.504, 18.102], [5.241, 5.961, 23.348], [4.005, 7.446, 18.252], [2.798, 5.961, 23.393], [5.811, 4.29, 19.133], [9.056, 6.579, 15.917], [9.06, 6.172, 19.158], [5.243, 9.463, 23.343], [6.604, 5.958, 21.87], [2.503, 5.631, 16.448], [7.999, 2.079, 13.052], [0.744, 4.897, 11.813], [1.697, 10.398, 16.991], [0.497, 4.872, 14.517], [8.489, 9.397, 15.746]]}, "run_times": ["melt and quench of 2 cells with the learned potential PET-MAD, 64 runs (150 atoms): 2,106 to 4,467 s each on 4 vCPUs (AMD EPYC, Intel Xeon).", "r²SCAN relaxation, 127 runs (150 atoms): 109 to 1,030 s each on 16 vCPUs (AMD EPYC, Intel Xeon).", "HSE06 single point, 4 runs (150 atoms): 405 to 669 s each on 16 vCPUs (AMD EPYC, Intel Xeon)."]}